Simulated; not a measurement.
{"formula": "Y2Ir2In", "space_group": "Immm", "property": "Bader charges", "method": {"name": "r²SCAN, with Bader's analysis of the density", "program": "our DFT code", "known_error": "In our tests on over 100 crystals, our DFT code's and VASP's mean charges of an element differed by 0.01 e in the median, and by about 0.3 e at most, in perchlorates, where our DFT code's match a calculation with all the electrons."}, "notes": ["A Bader charge is not an oxidation state: in a salt it's usually smaller, and in an alloy it also counts how the atoms share the space.", "Our own script averages the atoms' charges, and gives any maximum of the density on a bond between two like atoms of a non-metal or metalloid to those atoms.", "Electrons between the atoms, as in an electride, count as an atom's unless the density has a maximum there.", "The values leave out spin–orbit coupling."], "values": {"mean_charges_e": {"Y": 1.7, "Ir": -1.72, "In": 0.04}, "mean_basin_volumes_Å3": {"Y": 15.3, "Ir": 27.6, "In": 21.6}}, "structure": {"cell": {"a": 4.376, "b": 5.892, "c": 8.336}, "sites": [["Y", "4i", 0, 0, 0.2948], ["Ir", "4g", 0, 0.2829, 0], ["In", "2b", 0, 0.5, 0.5]], "relaxed_in": "r²SCAN", "starting_structure": "a calculated one from the Open Quantum Materials Database"}, "ground_state": {"method": "r²SCAN", "program": "our DFT code", "energy_above_hull_meV_per_atom": 0, "magnetic_order": "none"}, "run_times": {"this_property": ["Our DFT code, r²SCAN single point with Bader charges (5 atoms, 864 k-points): 21 s on 4 vCPUs (AMD EPYC)."]}}